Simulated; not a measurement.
{"formula": "Ti6TaRh5", "space_group": "Immm", "property": "relaxed structure and formation energy", "method": {"name": "r²SCAN", "program": "dft", "known_error": "On alloys and other crystals with few anions or none in our tests, it missed measured formation enthalpies by 0.05 eV per atom and volumes by 1.5% on average. Its competing phases and elements may have used any of our builds. Put on one zero, their energies agreed within 0.13 meV per atom in nine of ten, but about one magnetic run in fifty ended in another state."}, "notes": ["A learned potential took the relaxation's first steps, and DFT finished it. No distortion of lower symmetry was looked for, except any that an order of spins or orbitals brings, so the crystal may be unstable against one.", "The values with spin–orbit coupling rest on a further run, with no atom moved. All the others leave it out.", "The hull is built from a list of measured and predicted phases of these elements, in the same method. Most of those were relaxed by a learned potential and then loosely by DFT, which in a few left the potential's cell as it was.", "In our tests the cohesive energies of 22 transition metals missed by 0.4 eV per atom on average, and a compound carries its elements' errors in proportion.", "The states at the Fermi level are averaged over about 0.1 eV.", "A label such as Ti1 counts that element's sites, in the structure's order.", "The formation energy is relative to ω-Ti (lower in r²SCAN than its usual form), bcc Ta and fcc Rh.", "Our list of phases has no other structure of this formula, so none was compared."], "values": {"formation_energy_eV_per_atom": -0.697, "energy_above_hull_meV_per_atom": 18, "cohesive_energy_eV_per_atom": 5.97, "band_gap_eV": 0.0, "states_at_fermi_level_per_eV_per_atom": 0.67, "unenhanced_sommerfeld_coefficient_mJ_per_K2_per_mol_of_atoms": 1.58, "density_g_per_cm3": 9.06, "volume_Å3_per_atom": 15.01, "magnetic_order": "none", "formation_energy_with_spin_orbit_eV_per_atom": -0.696, "band_gap_with_spin_orbit_eV": 0.0, "states_at_fermi_level_with_spin_orbit_per_eV_per_atom": 0.68, "dimensions_of_bonding": 3, "is_polar": false, "nearest_neighbours_Å": {"Ti–Rh": 2.64, "Ti–Ta": 2.69}, "neighbours": {"Ti1": "6 Rh (2 at 2.68, 2 at 2.69 and 2 at 2.74 Å), 2 Ta at 2.69 Å and 6 Ti (4 at 3.07, 1 at 3.18 and 1 at 3.19 Å)", "Ti2": "7 Rh (1 at 2.64, 3 at 2.69 and 3 at 2.70 Å), 1 Ta at 2.69 Å and 6 Ti at 3.06 to 3.20 Å", "Ta": "8 Ti at 2.69 Å and 6 Rh (4 at 3.11 and 2 at 3.19 Å)", "Rh1": "8 Ti (4 at 2.69 and 4 at 2.70 Å), 4 Rh at 3.06 Å and 2 Ta at 3.19 Å", "Rh2": "8 Ti (2 at 2.64, 4 at 2.69 and 2 at 2.74 Å), 2 Rh at 3.03 Å and 2 Ta at 3.11 Å", "Rh3": "8 Ti (2 at 2.68, 2 at 2.69 and 4 at 2.70 Å) and 4 Rh (2 at 3.03 and 2 at 3.06 Å)"}, "lowest_mixture_of_other_formulas": [{"formula": "TiRh", "space_group": "Cmcm", "share_of_atoms": 0.556, "formation_energy_eV_per_atom": -0.814, "structure_is_by_analogy": true}, {"formula": "Ti2Rh", "space_group": "I4/mmm", "share_of_atoms": 0.333, "formation_energy_eV_per_atom": -0.667, "structure_is_from": "the Materials Project"}, {"formula": "Ta3Rh", "space_group": "Pm-3n", "share_of_atoms": 0.111, "formation_energy_eV_per_atom": -0.364, "structure_is_by_analogy": true}], "energy_above_that_mixture_meV_per_atom": 18}, "structure": {"cell": {"a": 4.34, "b": 6.376, "c": 13.016}, "sites": [["Ti", "4g", 0, 0.2504, 0], ["Ti", "8l", 0, 0.2507, 0.333], ["Ta", "2b", 0, 0.5, 0.5], ["Rh", "2c", 0.5, 0.5, 0], ["Rh", "4i", 0, 0, 0.1712], ["Rh", "4j", 0.5, 0, 0.3341]], "relaxed_in": "r²SCAN", "before_relaxation": {"source": "a calculated one from the Alexandria database", "space_group": "Immm", "cell": {"a": 4.38, "b": 6.378, "c": 13.111}, "sites": [["Ti", "4g", 0, 0.2499, 0], ["Ti", "8l", 0, 0.2505, 0.3332], ["Ta", "2b", 0, 0.5, 0.5], ["Rh", "2c", 0.5, 0.5, 0], ["Rh", "4i", 0, 0, 0.1702], ["Rh", "4j", 0.5, 0, 0.3334]]}}, "notes_on_the_results": {"notes": ["The relaxed crystal is itself among the listed phases, one from Alexandria.", "No lower state came from starting with parallel or opposed spins."]}, "run_times": {"relaxation_and_ground_state": ["The learned potential PET-MAD, first guess at the structure, which DFT may not use (12 atoms): 19 s on 4 vCPUs (Intel Xeon).", "r²SCAN single point, 11 runs: from 11 s (12 atoms, 48 k-points, spin-polarised) to 57 s (12 atoms, 192 k-points, spin-polarised, light settings) on 4 vCPUs, summing to 5.6 min.", "r²SCAN relaxation (12 atoms, 192 k-points, 7 steps): 34 s on 4 vCPUs (Intel Xeon 6975P-C).", "r²SCAN single point with band energies (12 atoms, 243 k-points, bands at 220 k-points): 37 s on 4 vCPUs (Intel Xeon Platinum 8488C).", "r²SCAN single point with density of states (12 atoms, 135 k-points, 1,080-point k-mesh for the density of states): 38 s on 4 vCPUs (Intel Xeon 6975P-C).", "r²SCAN+SOC single point with density of states (12 atoms, 135 k-points, 1,080-point k-mesh for the density of states): 5 s on one H100 GPU.", "Together these used 31 vCPU-minutes and 5 s of an H100."]}}